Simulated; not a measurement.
{"formula": "SnS", "space_group": "Cmcm", "property": "relaxed structure and formation energy", "method": {"name": "r²SCAN+rVV10", "program": "dft", "known_error": "On layered crystals in our tests, it missed measured formation enthalpies by 0.08 eV per atom and volumes by 1.9% on average. Its competing phases and elements may have used one too. Put on one zero, their energies agreed within 0.13 meV per atom in nine of ten, but about one magnetic run in fifty ended in another state."}, "notes": ["A learned potential took the relaxation's first steps, and DFT finished it. No distortion of lower symmetry was looked for, except any that an order of spins or orbitals brings, so the crystal may be unstable against one.", "The values with spin–orbit coupling rest on a further run, with no atom moved. All the others leave it out.", "The hull is built from a list of measured and predicted phases of these elements, in the same method. Most of those were relaxed by a learned potential and then loosely by DFT, which in a few left the potential's cell as it was.", "The formation energy is relative to grey Sn and orthorhombic S₈."], "caution": "Some of these results are doubtful; see the notes after them.", "structure": {"cell": {"a": 3.718, "b": 11.409, "c": 5.657}, "sites": [["Sn", "4c", 0, 0.1469, 0.25], ["S", "4c", 0, 0.8034, 0.25]], "relaxed_in": "r²SCAN+rVV10", "before_relaxation": {"source": "a calculated one from the Materials Project", "space_group": "Cmcm", "cell": {"a": 3.749, "b": 11.891, "c": 5.708}, "sites": [["Sn", "4c", 0, 0.1528, 0.25], ["S", "4c", 0, 0.8021, 0.25]]}}, "values": {"formation_energy_eV_per_atom": -0.41, "energy_above_hull_meV_per_atom": 112, "cohesive_energy_eV_per_atom": 3.68, "band_gap_eV": 0.85, "gap_is_direct": false, "least_direct_gap_eV": 1.31, "density_g_per_cm3": 4.17, "volume_Å3_per_atom": 29.99, "magnetic_order": "none", "formation_energy_with_spin_orbit_eV_per_atom": -0.401, "band_gap_with_spin_orbit_eV": 0.85, "least_direct_gap_with_spin_orbit_eV": 1.29, "dimensions_of_bonding": 2, "is_polar": false, "nearest_neighbours_Å": {"Sn–S": 2.58}, "neighbours": {"Sn": "4 S (2 at 2.58 and 2 at 2.88 Å) [SnS₄, all to one side, with angles of 82, 92 and 157°]", "S": "4 Sn (2 at 2.58 and 2 at 2.88 Å)"}, "shortest_distances_of_other_pairs_Å": {"Sn–Sn": 3.72}, "lowest_mixture_of_other_formulas": [{"formula": "Sn2S3", "space_group": "Pnma", "share_of_atoms": 0.833, "formation_energy_eV_per_atom": -0.523, "structure_is_from": "the Materials Project"}, {"formula": "Sn", "share_of_atoms": 0.167}], "energy_above_that_mixture_meV_per_atom": 25}, "measured": ["Measured on SnS (orthorhombic, Pnma): band gap 1.1 eV (approximate).", "Measured on SnS (phase not stated): band gap 1.1 eV (indirect, bulk).", "Measured on SnS (alpha-SnS, orthorhombic Pnma): band gap 1.05 eV.", "Measured on SnS (Pnma): cohesive energy 682 kJ/mol (heats of formation).", "Measured on SnS (herzenbergite, Pnma): density 5.2 g/cm³ (from X-ray cell).", "Measured on SnS (herzenbergite, Pnma): density 5.197 g/cm³ (calculated from cell, X-ray).", "Measured on SnS (herzenbergite, Pnma): density 5.16 g/cm³ (measured specific gravity).", "Measured on SnS (Pnma): formation enthalpy -100 kJ/mol, or -0.5182 eV/atom (298 K).", "Measured on SnS (Pnma): formation enthalpy -100 kJ/mol, or -0.52 eV per atom.", "Measured on SnS (Pnma): formation enthalpy -100 kJ/mol (298 K).", "Measured on SnS (orthorhombic puckered-layer (Pmcn), Pnma): smallest direct gap 1.28 eV (300 K, polarized reflection/transmission).", "Measured on SnS (orthorhombic, Pnma): smallest direct gap 1.3 eV (bulk).", "Measured on SnS (orthorhombic, Pnma): smallest direct gap 1.3 eV (approximate).", "Measured on SnS (Pnma): volume 24.31 Å³/atom (diffraction).", "Measured on SnS (Pnma): volume 24.19 Å³/atom (diffraction).", "Measured on SnS (Pnma): volume 24.54 Å³/atom (diffraction)."], "notes_on_the_results": {"notes": ["In a separate calculation of its elastic constants at 0 K, a strain lowered the structure's energy, so it came out mechanically unstable. These values are for it undistorted.", "The strongest bonds, judged by their lengths, form layers, and the shortest contact between those is Sn–S at 3.92 Å.", "The crystal lies 112 meV per atom above another structure of this formula, a measured one (COD 8104281) in space group Pnma. That structure has a formation energy of −0.522 eV per atom and 24.6 Å³ per atom, and is listed with 8 atoms in its primitive cell. On its own mesh of k-points, that structure's gap is 1.1 eV in r²SCAN+rVV10.", "No moments survive from a start with parallel spins.", "The band gap is indirect, from a point near k = (0.11, 1, 0) to a point near k = (0.38, 0, 0). The least direct gap lies at the zone-boundary point k = (0, 1, 0). Here k is in the reciprocal axes of the conventional cell.", "At its size, the gap in r²SCAN+rVV10 is typically 20 to 40% too narrow, by our tests, and can be under half the real one."]}, "run_times": {"relaxation_and_ground_state": ["r²SCAN+rVV10 single point, 2 runs (4 atoms): 5 s (120 k-points) and 10 s (72 k-points, spin-polarised) on 4 vCPUs (AMD EPYC).", "r²SCAN+rVV10 relaxation, 3 runs (4 atoms): from 10 s (72 k-points, 8 steps) to 11 s (320 k-points, 2 steps) on 4 vCPUs, summing to 31 s.", "r²SCAN+rVV10 single point with band energies, 2 runs (4 atoms, 192 k-points): 12 s (bands at 27 k-points) and 17 s (bands at 190 k-points) on 4 vCPUs (Intel Xeon).", "r²SCAN+rVV10+SOC single point with band energies (4 atoms, 120 k-points, bands at 13 k-points): 12 s on 4 vCPUs (Intel Xeon).", "Together these used 5.8 vCPU-minutes."]}}